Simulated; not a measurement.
{"formula": "Ag6GaAl", "space_group": "R-3", "property": "optical response and colour of a metal", "method": {"name": "r²SCAN", "program": "dft", "known_error": "In our tests on 21 metals, its reflectance near 633 nm missed the measured one by 4 percentage points in the median, but by 19 to 28 in copper, TiN and AuAl₂, and in an earlier test by 38 in VN."}, "notes": ["The spectrum is that of independent particles, without local fields or spin–orbit coupling. The free electrons' damping isn't calculated, but taken as 0.1 eV. The transitions between bands are smeared by 0.1 eV, and their lifetimes, which would smooth peaks and dips, are left out.", "A reflectance is a flat surface's at normal incidence, and the colour is that of its mirror reflection in daylight. They and ε are means over polarisations. The film is free-standing and has that mean ε, and the sunlight is AM1.5G. The sphere is far smaller than the wavelength, and a value for a range is a mean over photon energy.", "r²SCAN puts the filled d bands of Ag too high, so any transitions from them begin too low, in a true metal by some tenths of an eV.", "The lowest plasmon is taken as the first energy at which ε₁ rises through zero with an ε₂ under 2, or under 5 if that zero is sharp."], "values": {"unscreened_plasma_energy_of_free_electrons_eV": 6.09, "least_unscreened_plasma_energy_over_polarisations_eV": 5.85, "polarisation_of_plasmon_and_onset": "none, as they are those of the mean ε", "lowest_plasmon_eV": null, "interband_onset_eV": null, "reflectance_percent": {"450 nm": 69, "550 nm": 75, "633 nm": 77, "650 nm": 77}, "permittivity_at_633_nm": {"ε1": -19, "ε2": 15}, "interband_ε2": {"0.5 eV": 75, "0.75 eV": 81, "1 eV": 61, "1.25 eV": 35, "1.5 eV": 22, "2 eV": 14, "3 eV": 6.9, "5 eV": 4.0}, "plasmonic_quality_−ε1/ε2_at_633_nm": 1.2, "colour_CIELAB": {"L*": 89, "a*": 0, "b*": 4, "C*": 4}, "sunlight_absorbed_by_an_opaque_piece_percent": 23, "daylight_through_a_10_nm_film_percent": 28, "width_of_hyperbolic_range_eV": 0.0, "absorption_of_a_small_sphere_in_water_um2_per_um3": {"400 to 700 nm": 17, "700 to 1350 nm": 2.9}, "mean_interband_ε2_from_800_to_2500_nm": 55}, "structure": {"cell": {"a": 7.498, "c": 8.643}, "sites": [["Ag", "18f", 0.0007, 0.3059, 0.2508], ["Ga", "3a", 0, 0, 0], ["Al", "3b", 0, 0, 0.5]], "relaxed_in": "r²SCAN", "starting_structure": "a calculated one from the Alexandria database"}, "ground_state": {"method": "r²SCAN", "program": "dft", "energy_above_hull_meV_per_atom": 79, "magnetic_order": "none"}, "notes_on_the_results": {"notes": ["The free electrons' plasma energy is 6.09 eV (6.2 across c and 5.8 along c). The mean ε₁ first rises through zero at 7.41 eV, but with an ε₂ of 2.0 that is too damped to count as a plasmon. With such a loss a zero counts only if its width is under a fifth of its energy, and this one's width is 4.06 eV. The mean ε has no plasmon up to 22 eV.", "Up to 8 eV, the mean ε₂ of the transitions between bands has a local peak of 80 at 0.7 eV. It is already over 1 at 0.3 eV, the lowest energy that is looked at, so no onset is given.", "At 633 nm, by axis, ε is −23 + 13i across c and −11 + 20i along c. Depending on the polarisation, it reflects 82% across c and 66% along c, a contrast of 16 points.", "The absorption of a small sphere of it in water has no strong, clear peak between 0.5 and 5 eV, but rises to 114 μm² per μm³ by 5 eV. The sphere's plasmon needs ε₁ near −3.5 and a small ε₂."]}, "run_times": {"this_property": ["r²SCAN single point with independent-particle optics (8 atoms, 432 k-points, 109 bands, k·p interpolation between the k-points): 3.6 min on 4 vCPUs (Intel Xeon)."]}}